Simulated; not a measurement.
{"formula": "Hf2Zr7", "space_group": "P-62m", "property": "optical response and colour of a metal", "method": {"name": "r²SCAN", "program": "dft", "known_error": "In our tests on 21 metals, its reflectance near 633 nm missed the measured one by 4 percentage points in the median, but by 19 to 28 in copper, TiN and AuAl₂, and in an earlier test by 38 in VN."}, "notes": ["The spectrum is that of independent particles, without local fields or spin–orbit coupling. The free electrons' damping isn't calculated, but taken as 0.1 eV. The transitions between bands are smeared by 0.1 eV, and their lifetimes, which would smooth peaks and dips, are left out.", "A reflectance is a flat surface's at normal incidence, and the colour is that of its mirror reflection in daylight. They and ε are means over polarisations. The film is free-standing and has that mean ε, and the sunlight is AM1.5G. The sphere is far smaller than the wavelength, and a value for a range is a mean over photon energy.", "The lowest plasmon is taken as the first energy at which ε₁ rises through zero with an ε₂ under 2, or under 5 if that zero is sharp. The strongest peak of energy loss can lie far higher. Over 8 eV ε₁ often grazes zero, so the plasmon can be many eV wide, and another zero could have counted. Its energy hasn't been tested against measurement."], "structure": {"cell": {"a": 8.736, "c": 3.147}, "sites": [["Hf", "2c", "1/3", "2/3", 0], ["Zr", "1b", 0, 0, 0.5], ["Zr", "3f", 0.3205, 0, 0], ["Zr", "3g", 0.6513, 0, 0.5]], "relaxed_in": "r²SCAN", "starting_structure": "a calculated one from the Alexandria database"}, "values": {"unscreened_plasma_energy_of_free_electrons_eV": 2.9, "least_unscreened_plasma_energy_over_polarisations_eV": 2.79, "polarisation_of_plasmon_and_onset": "none, as they are those of the mean ε", "lowest_plasmon_eV": 16.38, "interband_onset_eV": null, "reflectance_percent": {"450 nm": 61, "550 nm": 60, "633 nm": 59, "650 nm": 59}, "permittivity_at_633_nm": {"ε1": -0.53, "ε2": 28}, "interband_ε2": {"0.5 eV": 64, "0.75 eV": 57, "1 eV": 43, "1.25 eV": 41, "1.5 eV": 34, "2 eV": 28, "3 eV": 15, "5 eV": 7.5}, "plasmonic_quality_−ε1/ε2_at_633_nm": 0.02, "colour_CIELAB": {"L*": 82, "a*": 0, "b*": -1, "C*": 1}, "sunlight_absorbed_by_an_opaque_piece_percent": 38, "daylight_through_a_10_nm_film_percent": 17, "width_of_hyperbolic_range_eV": 0.0, "absorption_of_a_small_sphere_in_water_um2_per_um3": {"400 to 700 nm": 12, "700 to 1350 nm": 4.0}, "mean_interband_ε2_from_800_to_2500_nm": 47}, "ground_state": {"method": "r²SCAN", "program": "dft", "energy_above_hull_meV_per_atom": 54, "magnetic_order": "none"}, "notes_on_the_results": {"notes": ["The free electrons' plasma energy is 2.90 eV (3.0 across c and 2.8 along c). The mean ε₁ first rises through zero at 0.61 eV, but with an ε₂ of 63 that is too damped to count as a plasmon. The lowest zero that is sharp, or has little loss, is the plasmon at 16.38 eV.", "The mean ε₂ of the transitions between bands is already over 1 at 0.3 eV, the lowest energy that is looked at, so no onset is given. A clear window, in which it stays under 1 just above the plasmon, is looked for only where the plasmon lies under 5 eV.", "At 633 nm, by axis, ε is −4.2 + 30i across c and 6.7 + 25i along c. Depending on the polarisation, it reflects 62% across c and 54% along c, a contrast of 9 points by the unrounded values.", "The absorption of a small sphere of it in water has no strong, clear peak between 0.5 and 5 eV, but rises to 71 μm² per μm³ by 5 eV. The sphere's plasmon needs ε₁ near −3.5 and a small ε₂.", "From 1.13 eV to 2.46 eV, ε₁ is negative for one polarisation and positive for another, and that is the widest of several such stretches. But to count as hyperbolic it has to be larger in size than ε₂ in both, and no such range is 0.05 eV wide. Within that stretch it comes nearest at 2.05 eV, where ε is −6.0 + 29i across c and 5.5 + 25i along c."]}, "run_times": {"this_property": ["r²SCAN single point with independent-particle optics (9 atoms, 350 k-points, 174 bands, k·p interpolation between the k-points): 2.0 min on 4 vCPUs (AMD EPYC)."]}}